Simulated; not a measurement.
{"formula": "AgSb(SO4)2", "space_group": "R-3", "property": "refractive index and optical absorption", "method": {"name": "r²SCAN by independent particles, moved to HSE06's gap, without excitons, local fields, phonons or spin–orbit coupling", "program": "dft", "known_error": "In our tests on 54 crystals with direct gaps over 1.2 eV, it missed the refractive index measured below the gap by 3% on average, while Abbe numbers were about a quarter too high, and absorption near the edge was often only half the measured."}, "notes": ["If p, d or f levels of Sb form a band edge, spin–orbit coupling mixes them, which can shrink the spread between polarisations.", "Coordinates of k are in the reciprocal axes of the conventional cell.", "The remaining notes are on the crystal's structure and ground state.", "r²SCAN puts Cu's and Ag's filled d levels too high, so such a compound's gap is typically 0.8 to 1.5 eV too narrow, and can close."], "caution": "Some of these results are doubtful; see the notes after them.", "structure": {"cell": {"a": 4.975, "c": 21.549}, "sites": [["Ag", "3a", 0, 0, 0], ["Sb", "3b", 0, 0, 0.5], ["S", "6c", 0, 0, 0.2548], ["O", "6c", 0, 0, 0.3219], ["O", "18f", 0.017, 0.2899, 0.7699]], "relaxed_in": "r²SCAN", "starting_structure": "a calculated one from the Alexandria database"}, "values": {"refractive_index_at_long_wavelengths": 1.9, "electronic_permittivity": 3.61, "refractive_index_at_589_nm": 1.94, "refractive_index_at_589_nm_by_polarisation": {"across c": 1.93, "along c": 1.96}, "birefringence_at_long_wavelengths": 0.022, "birefringence_at_589_nm": 0.023, "abbe_number": 30, "onset_of_direct_absorption_at_1_per_μm_eV": 4.91, "onset_above_band_gap_eV": 0.16, "onset_of_direct_absorption_at_10_per_μm_eV": 5.12, "direct_absorption_at_589_nm_per_μm": 0, "efficiency_of_an_ideal_solar_cell_0.5_μm_thick_by_direct_absorption_percent": 0.0}, "ground_state": {"method": "r²SCAN", "program": "dft", "energy_above_hull_meV_per_atom": 52, "magnetic_order": "none"}, "notes_on_the_results": {"notes": ["Every transition is moved up by 0.93 eV, which makes the least direct gap 4.91 eV, as in HSE06. The band gap in HSE06 is 4.76 eV, and without phonons nothing is absorbed between the two.", "The transition across r²SCAN's least direct gap, at the zone-boundary point k = (0, 0, 1.5), is allowed: its Kane energy 2|p|²/m is 1.82 eV, as a mean over polarisations (0.00 across c and 5.5 along c).", "Some polarisation reaches 1 per μm at 4.91 eV, and at 5.08 eV all of them do, a spread of 0.16 eV. By axis, it is first reached at 5.08 eV across c and 4.91 eV along c.", "Up to 12 eV, the mean ε₂, smoothed, has 5 peaks, of which the lowest in energy and the most prominent are 5.2 at 5.7 eV, 4.1 at 6.2 eV, 2.8 at 9.3 eV and 3.1 at 10.1 eV.", "Spin–orbit coupling, which is left out, narrows the least direct gap by 0.08 eV, and may move the onsets by as much.", "The onsets share the error of HSE06's gap. In our tests on crystals other than halides to which it gave 4 to 6 eV, HSE06 missed 14 measured band gaps by 0.4 eV on average, nearly always too narrow, and 28 edges of absorption by as much, either way."]}, "run_times": {"this_property": ["HSE06 single point with band energies (12 atoms, 32 k-points, bands at 1 k-point): 11 s on 16 vCPUs (AMD EPYC).", "r²SCAN single point with independent-particle optics, 2 runs (12 atoms, 108 k-points): 9 s (1 k-point for the optics, 21 empty bands) and 3.6 min (35 empty bands) on 4 vCPUs (AMD EPYC).", "Together these used 18 vCPU-minutes."]}}